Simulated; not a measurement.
{"formula": "NaH", "space_group": "Fm-3m", "property": "relaxed structure and ground state", "method": {"name": "r²SCAN+D3", "program": "dft", "in_general": "The crystal is relaxed with density functional theory in a plane-wave PAW code, using r²SCAN+D3, with spin. That is r²SCAN, a meta-GGA functional, with the D3(BJ) correction for dispersion forces. DFT starts from a learned potential's guess (PET-MAD or PET-OMat) where that lies near the starting structure, and from the starting structure too where the guess goes far. A few collinear magnetic orders are tried wherever a moment survives, and the relaxation keeps the starting symmetry unless such an order lowers it. All this is at 0 K, for perfectly ordered crystals, without zero-point energy, spin–orbit coupling or a Hubbard U. D3 adds an attraction between pairs of atoms, whose strength goes by their elements and their numbers of neighbours. It is used with Becke–Johnson damping and without its three-body term. D4 has one, but its pair terms differ too, since they depend on charges and have other fitted numbers. In the binding between layers, chains or molecules, that difference outweighed the triples in about half of 38 crystals that we compared. For some elements the pairs' strength can change abruptly with the number of neighbours, which put steps of up to 75 meV per atom in the energies of their measured crystals as we scaled the cells. Such steps turned up with Cr, Mn, Fe, Co, Ni, Ge, Mo, Tc, Ru, Pd, In, Sn, W, Re, Tl and Pb, though seldom with some of them."}, "structure": {"cell": {"a": 4.74}, "sites": [["Na", "4a", 0, 0, 0], ["H", "4b", 0.5, 0.5, 0.5]], "relaxed_in": "r²SCAN+D3", "starting_structure": "a measured one from the Crystallography Open Database", "before_relaxation": {"space_group": "Fm-3m", "cell": {"a": 4.88}, "sites": [["Na", "4a", 0, 0, 0], ["H", "4b", 0.5, 0.5, 0.5]]}}, "values": {"volume_Å3_per_atom": 13.31, "density_g_per_cm3": 1.5, "formation_energy_eV_per_atom": -0.323, "band_gap_eV": 4.46, "least_direct_gap_eV": 5.34, "magnetic_order": "none"}, "measured": ["Measured at an unlisted temperature: a = 4.880 Å (Wyckoff, Crystal Structures, volume 1, 1963; COD 9008680). The relaxed volume is 8.4% smaller."], "notes_on_the_results": {"notes": ["Relaxed NaH: space group Fm-3m, 2 atoms in the primitive cell, 13.31 Å³ per atom, 1.50 g/cm³", "Neighbours: Na has 6 H at 2.37 Å [NaH₆ octahedron]. H has 6 Na at 2.37 Å. The shortest Na–Na distance is 3.35 Å.", "Formation energy: −0.323 eV per atom, from bcc Na (space group Im-3m) and H₂ molecules.", "Magnetism: no moments survive from a start with parallel spins.", "Band gap (r²SCAN+D3): 4.46 eV, indirect, from W to L. The least direct gap is 5.34 eV, at L."]}, "run_times": {"this_calculation": ["r²SCAN+D3 single point, 2 runs (2 atoms): 1 s (11×11×11 k-mesh) and 2 s (7×7×7 k-mesh, spin-polarised) on 4 vCPUs (Intel Xeon).", "r²SCAN+D3 relaxation (2 atoms, 7×7×7 k-mesh, 4 steps): 2 s on 4 vCPUs (Intel Xeon).", "r²SCAN+D3 single point with band energies, 2 runs (2 atoms, 7×7×7 k-mesh): 1 s (bands at 74 k-points) and 1 s (bands at 6 k-points) on 4 vCPUs (Intel Xeon).", "s-dftd3, D3 dispersion energies at several volumes (2 atoms): 1 s on 4 vCPUs (AMD EPYC).", "Together these used 32 vCPU-seconds."]}}